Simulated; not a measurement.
{"formula": "AgGaTeS", "space_group": "I2_12_12_1", "property": "piezoelectric response", "method": {"name": "r²SCAN+rVV10, from the Berry phases and stresses of strained cells, the Born charges and the vibrations at Γ, at 0 K, with the response to a field in r²SCAN", "program": "dft", "known_error": "In our tests of r²SCAN on three crystals like wurtzite, d₃₃ was 2 to 20% from the measured one, and a soft crystal's coefficients, or those whose electrons' and atoms' parts largely cancel, can be much further off."}, "notes": ["The values leave out spin–orbit coupling.", "The remaining notes are on the crystal's structure and ground state.", "r²SCAN+rVV10 puts Cu's and Ag's filled d levels too high, so such a compound's gap is typically 0.6 to 1.1 eV too narrow, and can close."], "caution": "Some of these results are doubtful; see the notes after them.", "values": {"largest_longitudinal_e_C_per_m2": null, "largest_longitudinal_d_pC_per_N": null, "largest_shear_d_pC_per_N": null, "size_of_hydrostatic_d_pC_per_N": null, "largest_longitudinal_g_mV_m_per_N": null, "largest_thickness_coupling_k2_percent": null, "largest_shear_thickness_coupling_k2_percent": null, "largest_clamped_film_e31f_C_per_m2": null, "largest_harvesting_figure_GPa": null, "e_C_per_m2": null, "d_pC_per_N": null}, "structure": {"cell": {"a": 5.803, "b": 6.272, "c": 11.094}, "sites": [["Ag", "4c", 0, 0.25, 0.0898], ["Ga", "4c", 0, 0.25, 0.6168], ["Te", "4a", 0.2521, 0, 0.25], ["S", "4b", 0.25, 0.5513, 0]], "relaxed_in": "r²SCAN+rVV10", "starting_structure": "a calculated one from the Open Quantum Materials Database"}, "ground_state": {"method": "r²SCAN+rVV10", "program": "dft", "energy_above_hull_meV_per_atom": 34, "magnetic_order": "none"}, "notes_on_the_results": {"notes": ["No reliable coefficients were found. The lowest vibration at Γ has a frequency of 17i cm⁻¹, which is within its error of zero, so the calculation can't tell whether the crystal would distort. That vibration's kinetic energy is 72% Ag and 16% Te."]}, "run_times": {"this_property": ["r²SCAN+rVV10 finite-difference Γ-point phonons with their ground state, 2 runs (8 atoms): 68 s (128 k-points) and 2.9 min (432 k-points) on 16 vCPUs (AMD EPYC).", "r²SCAN DFPT permittivity and Born charges with their ground state (8 atoms, 128 k-points, 432-point k-mesh for the density and further k-points of its own for the field's response): 66 s on 16 vCPUs (AMD EPYC).", "Together these used 83 vCPU-minutes."]}}